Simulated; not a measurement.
{"formula": "Sr2MgPt2Sn3", "space_group": "Cm", "property": "relaxed structure and formation energy", "method": {"name": "r²SCAN", "program": "our DFT code", "known_error": "On alloys and other crystals with few anions or none in our tests, it missed measured formation enthalpies by 0.05 eV per atom and volumes by 1.5% on average. Its competing phases and elements may have used any of our builds. Put on one zero, their energies agreed within 0.13 meV per atom in nine of ten, but about one magnetic run in fifty ended in another state."}, "notes": ["A learned potential took the relaxation's first steps, and DFT finished it. No distortion of lower symmetry was looked for, except any that an order of spins or orbitals brings, so the crystal may be unstable against one.", "The values with spin–orbit coupling rest on a further run, with no atom moved. All the others leave it out. In our tests on six compounds, our DFT code and VASP differed by 0.01 eV per atom on average in the coupling's effect on the formation energy.", "The hull is built from a list of measured and predicted phases of these elements, in the same method. Most of those were relaxed by a learned potential and then loosely by DFT, which in a few left the potential's cell as it was.", "In our tests the cohesive energies of 22 transition metals missed by 0.4 eV per atom on average, and a compound carries its elements' errors in proportion.", "The states at the Fermi level are averaged over about 0.1 eV.", "A label such as Sr1 counts that element's sites, in the structure's order.", "The formation energy is relative to fcc Sr (ferromagnetic in r²SCAN, unlike the real metal; the moments lower that metal by about 8 meV per Sr atom), hcp Mg, fcc Pt and grey Sn.", "Our list of phases has no other structure of this formula, so none was compared.", "r²SCAN puts grey tin, the reference for Sn, about 0.1 eV per atom too far below white tin, the metal (against the real difference in Mehl et al., arXiv:2010.07168). So a metal's formation energy can be about 0.1 eV too high for each Sn atom, as our fit to measured intermetallics also finds, with a wide scatter. That changes its energy above the hull only where elemental Sn is a competing phase."], "structure": {"cell": {"a": 11.552, "b": 4.448, "c": 7.654, "beta": 91.08}, "sites": [["Sr", "2a", 0, 0, 0], ["Sr", "2a", 0.1211, 0, 0.4959], ["Mg", "2a", 0.3892, 0, 0.3033], ["Pt", "2a", 0.2789, 0, 0.9876], ["Pt", "2a", 0.847, 0, 0.5009], ["Sn", "2a", 0.4131, 0, 0.6918], ["Sn", "2a", 0.7109, 0, 0.7961], ["Sn", "2a", 0.7157, 0, 0.1948]], "relaxed_in": "r²SCAN", "before_relaxation": {"source": "a calculated one from the Open Quantum Materials Database", "space_group": "Cm", "cell": {"a": 11.412, "b": 4.491, "c": 7.694, "beta": 91.04}, "sites": [["Sr", "2a", 0, 0, 0], ["Sr", "2a", 0.1281, 0, 0.4939], ["Mg", "2a", 0.3994, 0, 0.3022], ["Pt", "2a", 0.2805, 0, 0.9891], ["Pt", "2a", 0.852, 0, 0.4997], ["Sn", "2a", 0.42, 0, 0.6925], ["Sn", "2a", 0.7106, 0, 0.7952], ["Sn", "2a", 0.7159, 0, 0.1955]]}}, "values": {"formation_energy_eV_per_atom": -0.806, "energy_above_hull_meV_per_atom": 24, "cohesive_energy_eV_per_atom": 4.11, "band_gap_eV": 0.0, "states_at_fermi_level_per_eV_per_atom": 0.36, "unenhanced_sommerfeld_coefficient_mJ_per_K2_per_mol_of_atoms": 0.85, "density_g_per_cm3": 7.99, "volume_Å3_per_atom": 24.57, "magnetic_order": "none", "formation_energy_with_spin_orbit_eV_per_atom": -0.79, "band_gap_with_spin_orbit_eV": 0.0, "states_at_fermi_level_with_spin_orbit_per_eV_per_atom": 0.37, "dimensions_of_bonding": 3, "is_polar": true, "nearest_neighbours_Å": {"Mg–Pt": 2.71, "Pt–Sn": 2.76, "Sr–Pt": 3.17}, "neighbours": {"Sr1": "3 Pt (1 at 3.22 and 2 at 3.39 Å), 8 Sn at 3.38 to 3.67 Å, 2 Mg at 3.48 Å and 2 Sr at 4.02 and 4.13 Å", "Sr2": "3 Pt (1 at 3.17 and 2 at 3.43 Å), 7 Sn at 3.35 to 3.67 Å, 3 Mg (1 at 3.46 and 2 at 3.76 Å) and 2 Sr at 4.02 and 4.13 Å", "Mg": "3 Pt (1 at 2.71 and 2 at 2.74 Å), 3 Sn (1 at 2.98 and 2 at 3.10 Å) and 5 Sr (1 at 3.46, 2 at 3.48 and 2 at 3.76 Å)", "Pt1": "1 Mg at 2.71 Å, 5 Sn (3 at 2.77 and 2 at 2.83 Å) and 3 Sr (1 at 3.22 and 2 at 3.39 Å)", "Pt2": "2 Mg at 2.74 Å, 4 Sn (2 at 2.76, 1 at 2.77 and 1 at 2.78 Å) and 3 Sr (1 at 3.17 and 2 at 3.43 Å)", "Sn1": "3 Pt (2 at 2.76 and 1 at 2.77 Å), 1 Mg at 2.98 Å, 3 Sn (2 at 3.33 and 1 at 3.52 Å) and 5 Sr (2 at 3.38, 2 at 3.62 and 1 at 3.67 Å)", "Sn2": "3 Pt (2 at 2.77 and 1 at 2.78 Å), 4 Sn (1 at 3.05, 2 at 3.33 and 1 at 3.52 Å) and 5 Sr (2 at 3.35, 1 at 3.66 and 2 at 3.67 Å)", "Sn3": "3 Pt (1 at 2.77 and 2 at 2.83 Å), 1 Sn at 3.05 Å, 2 Mg at 3.10 Å and 5 Sr (2 at 3.40, 1 at 3.63 and 2 at 3.64 Å)"}, "lowest_mixture_of_other_formulas": [{"formula": "SrPtSn2", "space_group": "Cmcm", "share_of_atoms": 0.5, "formation_energy_eV_per_atom": -0.806, "structure_is_by_analogy": true}, {"formula": "MgPt", "space_group": "P4/mmm", "share_of_atoms": 0.25, "formation_energy_eV_per_atom": -0.912, "structure_is_by_analogy": true}, {"formula": "SrSn", "space_group": "Cmcm", "share_of_atoms": 0.25, "formation_energy_eV_per_atom": -0.795, "structure_is_from": "the Materials Project"}], "energy_above_that_mixture_meV_per_atom": 24}, "notes_on_the_results": {"notes": ["No moments survive from a start with parallel spins."]}, "run_times": {"relaxation_and_ground_state": ["The learned potential PET-MAD, first guess at the structure, which DFT may not use (8 atoms): 18 s on 4 vCPUs (AMD EPYC).", "Our DFT code, r²SCAN single point, 3 runs (8 atoms): from 10 s (162 k-points, light settings) to 21 s (162 k-points, spin-polarised, light settings) on 4 vCPUs (AMD EPYC), summing to 50 s.", "Our DFT code, r²SCAN single point (8 atoms, 540 k-points): 19 s on 16 vCPUs (AMD EPYC).", "Our DFT code, r²SCAN relaxation (8 atoms, 225 k-points, 6 steps): 20 s on 16 vCPUs (AMD EPYC).", "Our DFT code, r²SCAN single point with band energies (8 atoms, 225 k-points, bands at 315 k-points): 26 s on 16 vCPUs (AMD EPYC).", "Our DFT code, r²SCAN single point with density of states (8 atoms, 108 k-points, 864-point k-mesh for the density of states): 16 s on 16 vCPUs (AMD EPYC).", "Our DFT code, r²SCAN+SOC single point with density of states (8 atoms, 108 k-points, 864-point k-mesh for the density of states): 90 s on 16 vCPUs (AMD EPYC).", "Together these used 50 vCPU-minutes."]}}